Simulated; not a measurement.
{"formula": "AgAu6Ga2", "space_group": "Amm2", "property": "plasma frequency and Fermi velocity", "method": {"name": "r²SCAN", "program": "The DFT code and BoltzTraP2 26.3.1", "known_error": "In our tests on 28 metals, its plasma frequencies missed the measured ones by 13% in the median and were mostly too high, most of all in the magnets Fe and FeSn, at 1.7 and 2.6 times the measured."}, "notes": ["BoltzTraP2 interpolated the bands from 560 irreducible k-points. The sums over the Fermi surface are at 300 K, without spin–orbit coupling. The plasma frequency is Drude's, unscreened. All electrons are taken to have one mean free path λ, which isn't calculated. Correlations that make electrons heavier are left out."], "values": {"plasma_frequency_eV": 5.84, "rms_fermi_velocity_1e5_m_per_s": 8.9, "resistivity_times_mean_free_path_1e-16_ohm_m2": 14.0, "lowest_plasma_frequency_eV": 5.62, "highest_plasma_frequency_eV": 6.08, "resistivity_times_mean_free_path_along_best_axis_1e-16_ohm_m2": 12.8, "resistivity_times_mean_free_path_along_worst_axis_1e-16_ohm_m2": 15.6}, "structure": {"cell": {"a": 2.978, "b": 11.921, "c": 8.859}, "sites": [["Ag", "2a", 0, 0, 0], ["Au", "2a", 0, 0, 0.4469], ["Au", "2b", 0.5, 0, 0.7217], ["Au", "4d", 0, 0.1956, 0.8339], ["Au", "4e", 0.5, 0.1219, 0.2135], ["Ga", "4e", 0.5, 0.1928, 0.5435]], "relaxed_in": "r²SCAN", "starting_structure": "a calculated one from the Alexandria database"}, "ground_state": {"method": "r²SCAN", "program": "dft", "energy_above_hull_meV_per_atom": 85, "magnetic_order": "none"}, "notes_on_the_results": {"notes": ["The plasma frequency is 6.08 eV along c, 5.80 along a and 5.62 along b, with a root mean square of 5.84. On their own k-mesh, these sums have 0.29 states per eV and atom at the Fermi level.", "The resistivity times λ is 12.8 × 10⁻¹⁶ Ω m² along a, 13.8 along c and 15.6 along b, with a harmonic mean of 14.0."]}, "run_times": {"this_property": ["r²SCAN single point with band energies (9 atoms, 336 k-points, bands at 90 k-points): 24 s on 4 vCPUs (Intel Xeon).", "r²SCAN single point with band energies, 4 runs (9 atoms, 336 k-points): from 11 s (bands at 221 k-points) to 25 s (bands at 320 k-points) on 16 vCPUs (AMD EPYC), summing to 78 s.", "BoltzTraP2, band interpolation and Boltzmann transport, 3 runs (9 atoms, 4 bands): from 10 s (221 irreducible k-points) to 13 s (560 irreducible k-points) on 4 vCPUs (AMD EPYC), summing to 34 s.", "Together these used 25 vCPU-minutes."]}}